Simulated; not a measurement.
{"formula": "C7H6CoN4", "space_group": "C2/c", "property": "band gap", "method": {"name": "HSE06, without phonons or spin–orbit coupling", "program": "dft", "known_error": "In our tests on 44 magnetic insulators of 3d metals, HSE06 missed the measured gap, mostly an edge of absorption, by 0.7 eV on average, and was usually too wide."}, "notes": ["HSE06's band edges were sought on its k-mesh, at points where the ground state's bands lie at or near their edges, and where its own levels pointed to a narrower gap. So a place that symmetry doesn't fix is usually taken from those bands, and is only rough.", "HSE06 can open a false gap in a magnetic chalcogenide, pnictide or intermetallic compound of V, Cr, Fe, Co or Ni that is really a metal, or make a real gap far too wide: in one of our tests three times the measured one.", "Excitations within a partly filled d shell can absorb light far below this gap.", "Coordinates of k are in the reciprocal axes of the conventional cell.", "The remaining notes are on the crystal's structure and ground state.", "r²SCAN+rVV10 can choose the wrong magnetic order, or give one to a crystal that really has none."], "structure": {"cell": {"a": 9.562, "b": 14.054, "c": 6.977, "beta": 117.82}, "sites": [["Co", "4e", 0, 0.0191, 0.25], ["C", "4e", 0, 0.7175, 0.25], ["C", "8f", 0.1463, 0.3415, 0.8224], ["C", "8f", 0.2139, 0.4027, -0.0003], ["C", "8f", 0.2458, 0.3492, 0.7279], ["N", "8f", 0.1347, 0.0902, 0.1579], ["N", "8f", 0.1553, 0.0569, 0.9901], ["H", "8f", 0.0114, 0.2357, 0.8819], ["H", "8f", 0.1761, 0.4198, 0.1197], ["H", "8f", 0.2363, 0.3161, 0.5826]], "relaxed_in": "r²SCAN+rVV10", "starting_structure": "a measured one from the Crystallography Open Database"}, "values": {"band_gap_eV": 4.12, "gap_type": "indirect, but nearly direct", "valence_top_at": "near k = (0.65, 0, −0.43)", "conduction_bottom_at": "zone-boundary point k = (1, 0, −0.5)", "least_direct_gap_eV": 4.13, "least_direct_gap_at": "near k = (0.65, 0, −0.43)"}, "ground_state": {"method": "r²SCAN+rVV10", "program": "dft", "energy_above_hull_meV_per_atom": 230, "band_gap_eV": 2.14, "magnetic_order": "antiferromagnetic"}, "notes_on_the_results": {"notes": ["At their nearest, the two edges' k-points lie 0.24 Å⁻¹ apart."]}, "run_times": {"this_property": ["HSE06 single point with band energies (36 atoms, 3×3×3 k-mesh, bands at 6 k-points, spin-polarised): 2.0 min on 16 vCPUs (AMD EPYC)."]}}